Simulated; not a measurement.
{"subject": "Diffusion of Pt along the Σ3 (112)[1-10] symmetric tilt boundary of Cu (fcc)", "series": ["Solutes and the host's own atoms diffusing along the Σ3 (112)[1-10] symmetric tilt boundary of Cu (fcc), in which the moving element changes", "Diffusion of Pt along grain boundaries of Cu (fcc), in which the boundary changes", "Diffusion of Pt along the Σ3 (112)[1-10] symmetric tilt boundary of metals, in which the host changes"], "method": "Plane-wave PAW r²SCAN, at a cutoff of 570 eV, with no spin–orbit coupling, zero-point energy, tunnelling or entropy. The periodic cell has 232 sites and one defect, 8.0 Å from its images. Its size is fixed, as are the atoms at its second boundary, 21.3 Å away. The perfect crystal's cell has 108 sites, and meshes that are about as dense. A learned potential proposed the defect's forms and the hops between them, some of several atoms at once, within about 4.5 Å of the boundary. An optimiser of ours then relaxed on r²SCAN's forces the forms that might be lowest, and the forms and saddles of the lowest routes, aiming at 0.03 eV/Å, on 6 k-points and with a Gaussian smearing of 0.25 eV. Those runs had no spin. It passed by those of the host's hops that the potential, corrected by the case's DFT results, put about 0.3 eV or more under their route's top. Hops in which atoms pass from site to site in a ring round the cell were left out. Each relaxed hop was traced from end to end, in steps that move no atom by more than about 1 Å, so a short one may have no points but its ends and its top. No frequencies were calculated. Each energy is a single point on 21 k-points, with a search for lower electronic states, extrapolated from a smearing of 0.15 eV. There the program solves a few k-points and interpolates to the rest, and the search's trials take a coarser mesh. The other methods are such single points on r²SCAN's deciding structures, on 21 k-points, scaled to their own volume of Cu: PBEsol (360 eV, lengths × 0.9964) and RPBE (360 eV, lengths × 1.0269). Lengths, charges and moments are r²SCAN's. A route is a chain of hops that carries Pt on without end, at least partly along the named direction, and its migration barrier is its highest point over that defect's lowest form. A guest and its vacancy or extra atom travel together, within about half the cell's width, so routes on which they part are left out. Each activation energy counts from the lowest state in its own cell, so where the boundary binds the mover it can have a higher one than the crystal and still carry more. An activation energy adds the cost of forming that defect from the lowest state of Pt in the same cell, with the host's atoms taken from or given to the perfect crystal.", "known_errors": "In random cases without a gap, a second search, twice as hard and on another potential, changed the easiest direction's value by 0.03 eV on average (2% of the mean value), and by over 0.1 eV in 4 of 32, and the other direction's by 0.02 eV on average (1% of the mean value), and by over 0.1 eV in 3 of 32. In tests, mostly of metals' grain boundaries, a new search in a cell of about twice the area changed the easiest direction's value by 0.15 eV on average (8% of the mean value), and by over 0.1 eV in 7 of 12, and the other direction's by 0.13 eV on average (6% of the mean value), and by over 0.1 eV in 3 of 11. One ordered boundary or interface at 0 K isn't a real one, which is more disordered and has many routes.", "lab_check": "This sort missed its lab check, of activation energies in metals. Differences between guests in one metal were off by 0.41 eV, or 148% of their measured size. Differences between metals' self-diffusion were off by 0.50 eV, or 54% of their measured size. Most guests' measurements are of the triple product, which includes segregation, and were compared with the route's top over the guest in the perfect crystal. The median of three of our higher-energy boundaries stood for a polycrystal. Each was taken in its easiest direction, though a real polycrystal needs the harder ones too.", "clean_boundary": {"method": "r²SCAN", "crystal": "fcc", "sigma": 3, "disorientation_deg": 60.0, "energy_J_m2": 0.657, "excess_volume_A": 0.1, "work_of_separation_J_m2": 2.94, "roomiest_hole_radius_A": 1.91, "roomiest_hole_radius_in_the_bulk_A": 1.79, "repeat_in_coincidence_cells": 1, "found_by": "A search of 1,000 trials on interatomic potentials, ranked by the learned PET-MAD, varied the grains' slide, the boundary's number of atoms and its repeat, at the crystal's composition. r²SCAN relaxed the lowest candidates, and this is the lowest of those that ended soundly, or the simplest that ties with it."}, "doubts": ["Some of these results are doubtful; see the notes after them."], "in_the_perfect_crystal": [{"defect": "Pt on a site", "searched": {"PET-MAD": {"starts": 5, "forms": 1}, "r²SCAN": {"forms": 1}}, "forms": [{"form": "A", "Pt": {"neighbours_A": {"Cu": [2.57, 2.57, 2.57, 2.57, 2.57, 2.57, 2.57, 2.57, 2.57, 2.57, 2.57, 2.58]}, "next_atom_beyond_those_A": 3.58, "Voronoi_volume_A3": 12.1, "from_the_nearest_Cu_site_A": 0.0, "Bader_charge_e": -0.74}, "over_the_lowest_form_eV": {"r²SCAN": 0.0}}], "lowest_form_over_the_lowest_state_of_Pt_here_eV": {"r²SCAN": 0.0, "PBEsol": 0.0, "RPBE": 0.0}}, {"defect": "Pt in place of Cu, with one Cu vacancy", "searched": {"PET-MAD": {"starts": 20, "forms": 6, "paths": 8}, "r²SCAN": {"forms": 6, "paths": 1}}, "forms": [{"form": "A", "Pt": {"neighbours_A": {"Cu": [2.56, 2.56, 2.57, 2.57, 2.57, 2.57, 2.57, 2.57, 2.58, 2.58, 2.58, 2.58]}, "next_atom_beyond_those_A": 3.58, "Voronoi_volume_A3": 12.0, "from_the_nearest_Cu_site_A": 0.02, "Bader_charge_e": -0.75}, "emptiest_Cu_site_before_it_was_emptied": {"neighbours_A": {"Cu": [2.53, 2.53, 2.53, 2.53, 2.53, 2.53, 2.53, 2.53, 2.53, 2.53, 2.53, 2.53]}, "next_atom_beyond_those_A": 3.58, "Voronoi_volume_A3": 11.4}, "nearest_atom_to_that_site_now_A": 2.5, "Pt_to_that_A": 3.56, "over_the_lowest_form_eV": {"r²SCAN": 0.0}}, {"form": "B", "Pt": {"neighbours_A": {"Cu": [2.54, 2.54, 2.54, 2.54, 2.56, 2.57, 2.59, 2.59, 2.59, 2.59, 2.6]}, "next_atom_beyond_those_A": 3.51, "Voronoi_volume_A3": 13.0, "from_the_nearest_Cu_site_A": 0.06, "Bader_charge_e": -0.71}, "emptiest_Cu_site_before_it_was_emptied": {"neighbours_A": {"Cu": [2.53, 2.53, 2.53, 2.53, 2.53, 2.53, 2.53, 2.53, 2.53, 2.53, 2.53, 2.53]}, "next_atom_beyond_those_A": 3.58, "Voronoi_volume_A3": 11.4}, "nearest_atom_to_that_site_now_A": 2.46, "Pt_to_that_A": 2.46, "over_the_lowest_form_eV": {"r²SCAN": 0.0}}, {"form": "C", "Pt": {"neighbours_A": {"Cu": [2.57, 2.57, 2.57, 2.57, 2.58, 2.58, 2.58, 2.58, 2.58, 2.58, 2.58, 2.58]}, "next_atom_beyond_those_A": 3.58, "Voronoi_volume_A3": 12.1, "from_the_nearest_Cu_site_A": 0.01, "Bader_charge_e": -0.74}, "emptiest_Cu_site_before_it_was_emptied": {"neighbours_A": {"Cu": [2.53, 2.53, 2.53, 2.53, 2.53, 2.53, 2.53, 2.53, 2.53, 2.53, 2.53, 2.53]}, "next_atom_beyond_those_A": 3.58, "Voronoi_volume_A3": 11.4}, "nearest_atom_to_that_site_now_A": 2.48, "Pt_to_that_A": 6.68, "over_the_lowest_form_eV": {"r²SCAN": 0.02}}, {"form": "D", "Pt": {"neighbours_A": {"Cu": [2.57, 2.57, 2.57, 2.57, 2.58, 2.58, 2.58, 2.58, 2.58, 2.58, 2.58, 2.58]}, "next_atom_beyond_those_A": 3.57, "Voronoi_volume_A3": 12.1, "from_the_nearest_Cu_site_A": 0.01, "Bader_charge_e": -0.74}, "emptiest_Cu_site_before_it_was_emptied": {"neighbours_A": {"Cu": [2.53, 2.53, 2.53, 2.53, 2.53, 2.53, 2.53, 2.53, 2.53, 2.53, 2.53, 2.53]}, "next_atom_beyond_those_A": 3.58, "Voronoi_volume_A3": 11.4}, "nearest_atom_to_that_site_now_A": 2.49, "Pt_to_that_A": 5.65, "over_the_lowest_form_eV": {"r²SCAN": 0.04}}], "lowest_form_over_the_lowest_state_of_Pt_here_eV": {"r²SCAN": 1.12, "PBEsol": 1.22, "RPBE": 0.96}, "main_hops": [{"hop": 1, "between_forms": ["B", "B"], "atoms_that_move_A": [["Pt", 2.4]], "Pt_at_the_top": {"neighbours_A": {"Cu": [2.43, 2.43, 2.43, 2.43, 2.72, 2.72, 2.72, 2.72]}, "next_atom_beyond_those_A": 3.3, "Voronoi_volume_A3": 15.0, "Bader_charge_e": -0.6}, "top_over_its_two_ends_eV": {"r²SCAN": [1.19, 1.19]}, "top_over_the_lowest_form_eV": {"r²SCAN": 1.19}}], "lowest_route_in_any_direction": {"hops_in_a_repeat": 5, "repeat_A": 2.53, "highest_hop": 1, "migration_barrier_eV": {"r²SCAN": 1.19, "PBEsol": 1.21, "RPBE": 1.09}}}, {"defect": "Pt as an interstitial, or on a site beside an interstitial Cu atom", "not_calculated": "The learned potential put this defect's forms, and any routes that it found, over 1 eV above another's."}], "at_the_boundary": [{"defect": "Pt on a site", "searched": {"PET-MAD": {"starts": 28, "forms": 12}, "r²SCAN": {"forms": 4}}, "forms": [{"form": "A", "Pt": {"height_A": 1.55, "neighbours_A": {"Cu": [2.57, 2.57, 2.57, 2.57, 2.59, 2.6, 2.62, 2.62, 2.66, 2.67, 2.69, 2.79, 2.79]}, "next_atom_beyond_those_A": 3.61, "Voronoi_volume_A3": 12.6, "from_the_nearest_Cu_site_A": 0.01, "Bader_charge_e": -0.73}, "over_the_lowest_form_eV": {"r²SCAN": 0.0}}, {"form": "B", "Pt": {"height_A": 3.21, "neighbours_A": {"Cu": [2.52, 2.52, 2.53, 2.57, 2.57, 2.59, 2.59, 2.7, 2.7, 2.74, 2.74, 2.81, 2.88]}, "next_atom_beyond_those_A": 3.53, "Voronoi_volume_A3": 12.6, "from_the_nearest_Cu_site_A": 0.04, "Bader_charge_e": -0.7}, "over_the_lowest_form_eV": {"r²SCAN": 0.03}}, {"form": "C", "Pt": {"height_A": 0.93, "neighbours_A": {"Cu": [2.52, 2.52, 2.52, 2.57, 2.57, 2.57, 2.57, 2.64, 2.75, 2.75, 2.84, 2.84, 3.03]}, "next_atom_beyond_those_A": 3.5, "Voronoi_volume_A3": 12.8, "from_the_nearest_Cu_site_A": 0.09, "Bader_charge_e": -0.69}, "over_the_lowest_form_eV": {"r²SCAN": 0.06}}], "lowest_form_over_the_lowest_state_of_Pt_here_eV": {"r²SCAN": 0.0, "PBEsol": 0.0, "RPBE": 0.0}}, {"defect": "Pt in place of Cu, with one Cu vacancy", "searched": {"PET-MAD": {"starts": 272, "forms": 260, "paths": 559}, "r²SCAN": {"forms": 34, "paths": 26, "further_tops_looked_at": 14}}, "forms": [{"form": "A", "Pt": {"height_A": 3.19, "neighbours_A": {"Cu": [2.49, 2.51, 2.58, 2.62, 2.62, 2.65, 2.68, 2.7, 2.71, 2.71, 2.71, 2.75]}, "next_atom_beyond_those_A": 3.53, "Voronoi_volume_A3": 13.5, "from_the_nearest_Cu_site_A": 0.15, "Bader_charge_e": -0.68}, "emptiest_Cu_site_before_it_was_emptied": {"height_A": 2.96, "neighbours_A": {"Cu": [2.42, 2.42, 2.43, 2.43, 2.46, 2.46, 2.48, 2.5, 2.5, 2.53, 2.53]}, "next_atom_beyond_those_A": 3.19, "Voronoi_volume_A3": 11.0}, "nearest_atom_to_that_site_now_A": 2.3, "Pt_to_that_A": 2.31, "over_the_lowest_form_eV": {"r²SCAN": 0.0}}, {"form": "B", "Pt": {"height_A": 0.98, "neighbours_A": {"Cu": [2.49, 2.51, 2.57, 2.57, 2.59, 2.62, 2.64, 2.69, 2.72, 2.79, 2.85, 2.92]}, "next_atom_beyond_those_A": 3.46, "Voronoi_volume_A3": 13.6, "from_the_nearest_Cu_site_A": 0.26, "Bader_charge_e": -0.67}, "emptiest_Cu_site_before_it_was_emptied": {"height_A": 0.92, "neighbours_A": {"Cu": [2.42, 2.42, 2.45, 2.45, 2.45, 2.45, 2.49, 2.49, 2.52, 2.53, 2.53, 2.93]}, "next_atom_beyond_those_A": 3.57, "Voronoi_volume_A3": 11.0}, "nearest_atom_to_that_site_now_A": 2.22, "Pt_to_that_A": 2.22, "over_the_lowest_form_eV": {"r²SCAN": 0.05}}, {"form": "C", "Pt": {"height_A": 3.2, "neighbours_A": {"Cu": [2.52, 2.53, 2.54, 2.57, 2.58, 2.6, 2.6, 2.69, 2.69, 2.71, 2.72, 2.83, 2.84]}, "next_atom_beyond_those_A": 3.49, "Voronoi_volume_A3": 12.7, "from_the_nearest_Cu_site_A": 0.06, "Bader_charge_e": -0.69}, "emptiest_Cu_site_before_it_was_emptied": {"height_A": 2.96, "neighbours_A": {"Cu": [2.42, 2.42, 2.43, 2.43, 2.46, 2.46, 2.48, 2.5, 2.5, 2.53, 2.53]}, "next_atom_beyond_those_A": 3.19, "Voronoi_volume_A3": 11.0}, "nearest_atom_to_that_site_now_A": 2.31, "Pt_to_that_A": 4.31, "over_the_lowest_form_eV": {"r²SCAN": 0.05}}, {"form": "D", "Pt": {"height_A": 0.98, "neighbours_A": {"Cu": [2.47, 2.5, 2.55, 2.55, 2.56, 2.57, 2.59, 2.59, 2.6, 2.63]}, "next_atom_beyond_those_A": 3.41, "Voronoi_volume_A3": 13.5, "from_the_nearest_Cu_site_A": 0.17, "Bader_charge_e": -0.69}, "emptiest_Cu_site_before_it_was_emptied": {"height_A": 0.92, "neighbours_A": {"Cu": [2.42, 2.42, 2.45, 2.45, 2.45, 2.45, 2.49, 2.49, 2.52, 2.53, 2.53, 2.93]}, "next_atom_beyond_those_A": 3.57, "Voronoi_volume_A3": 11.0}, "nearest_atom_to_that_site_now_A": 2.23, "Pt_to_that_A": 2.28, "over_the_lowest_form_eV": {"r²SCAN": 0.2}}, {"form": "E", "Pt": {"height_A": 0.13, "neighbours_A": {"Cu": [2.49, 2.5, 2.53, 2.53, 2.55, 2.61, 2.61, 2.62, 2.62, 2.63]}, "next_atom_beyond_those_A": 3.27, "Voronoi_volume_A3": 13.6, "from_the_nearest_Cu_site_A": 0.13, "Bader_charge_e": -0.68}, "emptiest_Cu_site_before_it_was_emptied": {"height_A": 0.14, "neighbours_A": {"Cu": [2.41, 2.44, 2.49, 2.49, 2.53, 2.53, 2.54, 2.54, 2.55, 2.55, 2.56]}, "next_atom_beyond_those_A": 3.46, "Voronoi_volume_A3": 11.7}, "nearest_atom_to_that_site_now_A": 2.25, "Pt_to_that_A": 2.42, "over_the_lowest_form_eV": {"r²SCAN": 0.4}}, {"form": "F", "Pt": {"height_A": 0.82, "neighbours_A": {"Cu": [2.48, 2.49, 2.5, 2.51, 2.51, 2.52, 2.52, 2.54, 2.6, 2.6, 2.98]}, "next_atom_beyond_those_A": 3.49, "Voronoi_volume_A3": 13.0, "from_the_nearest_Cu_site_A": 0.13, "Bader_charge_e": -0.72}, "emptiest_Cu_site_before_it_was_emptied": {"height_A": 1.11, "neighbours_A": {"Cu": [2.45, 2.45, 2.47, 2.47, 2.48, 2.51, 2.51, 2.53, 2.53, 2.56, 2.56]}, "next_atom_beyond_those_A": 3.45, "Voronoi_volume_A3": 11.6}, "nearest_atom_to_that_site_now_A": 2.32, "Pt_to_that_A": 2.32, "over_the_lowest_form_eV": {"r²SCAN": 0.53}}, {"form": "G", "Pt": {"height_A": 0.95, "neighbours_A": {"Cu": [2.49, 2.5, 2.52, 2.53, 2.53, 2.54, 2.55, 2.56, 2.58, 2.6, 2.61, 2.78]}, "next_atom_beyond_those_A": 3.54, "Voronoi_volume_A3": 11.9, "from_the_nearest_Cu_site_A": 0.11, "Bader_charge_e": -0.74}, "emptiest_Cu_site_before_it_was_emptied": {"height_A": 0.87, "neighbours_A": {"Cu": [2.44, 2.45, 2.45, 2.5, 2.5, 2.53, 2.53, 2.56, 2.71, 2.71, 2.79, 2.79]}, "next_atom_beyond_those_A": 3.19, "Voronoi_volume_A3": 12.0}, "nearest_atom_to_that_site_now_A": 2.24, "Pt_to_that_A": 4.28, "over_the_lowest_form_eV": {"r²SCAN": 0.53}}, {"form": "H", "Pt": {"height_A": 0.92, "neighbours_A": {"Cu": [2.48, 2.49, 2.52, 2.52, 2.52, 2.52, 2.55, 2.56, 2.57, 2.57, 2.58, 2.87]}, "next_atom_beyond_those_A": 3.56, "Voronoi_volume_A3": 11.8, "from_the_nearest_Cu_site_A": 0.07, "Bader_charge_e": -0.75}, "emptiest_Cu_site_before_it_was_emptied": {"height_A": 1.11, "neighbours_A": {"Cu": [2.45, 2.45, 2.47, 2.47, 2.48, 2.51, 2.51, 2.53, 2.53, 2.56, 2.56]}, "next_atom_beyond_those_A": 3.45, "Voronoi_volume_A3": 11.6}, "nearest_atom_to_that_site_now_A": 2.37, "Pt_to_that_A": 4.31, "over_the_lowest_form_eV": {"r²SCAN": 0.58}}], "main_hops": [{"hop": 1, "between_forms": ["one that isn't listed", "one that isn't listed"], "atoms_that_move_A": [["Cu", 2.4]], "Cu_at_the_top": {"height_A": 2.44, "neighbours_A": {"Cu": [2.36, 2.4, 2.42, 2.54, 2.54, 2.7, 2.8, 2.81], "Pt": [2.49]}, "next_atom_beyond_those_A": 3.04, "Voronoi_volume_A3": 13.9, "Bader_charge_e": 0.11}, "top_over_the_lowest_form_eV": {"r²SCAN": 0.58}}, {"hop": 2, "between_forms": ["one that isn't listed", "E"], "atoms_that_move_A": [["Cu", 2.07]], "Cu_at_the_top": {"height_A": 1.43, "neighbours_A": {"Cu": [2.37, 2.47, 2.49, 2.64, 2.73, 2.81, 2.87, 2.96, 2.97, 2.99], "Pt": [2.81]}, "next_atom_beyond_those_A": 3.12, "Voronoi_volume_A3": 15.0, "Bader_charge_e": 0.18}, "top_over_the_lowest_form_eV": {"r²SCAN": 0.61}}, {"hop": 3, "between_forms": ["E", "E"], "atoms_that_move_A": [["Pt", 2.3]], "Pt_at_the_top": {"height_A": 0.32, "neighbours_A": {"Cu": [2.44, 2.46, 2.49, 2.53, 2.54, 2.63, 2.64, 2.65, 2.68]}, "next_atom_beyond_those_A": 3.36, "Voronoi_volume_A3": 14.4, "Bader_charge_e": -0.65}, "top_over_its_two_ends_eV": {"r²SCAN": [0.24, 0.24]}, "top_over_the_lowest_form_eV": {"r²SCAN": 0.64}}, {"hop": 4, "between_forms": ["D", "F"], "atoms_that_move_A": [["Pt", 2.15]], "Pt_at_the_top": {"height_A": 0.09, "neighbours_A": {"Cu": [2.38, 2.46, 2.49, 2.49, 2.6, 2.64, 2.74, 2.88, 3.01]}, "next_atom_beyond_those_A": 3.04, "Voronoi_volume_A3": 14.4, "Bader_charge_e": -0.64}, "top_over_its_two_ends_eV": {"r²SCAN": [0.72, 0.39]}, "top_over_the_lowest_form_eV": {"r²SCAN": 0.92}}, {"hop": 5, "between_forms": ["one that isn't listed", "B"], "atoms_that_move_A": [["Pt", 1.99]], "Pt_at_the_top": {"height_A": 1.09, "neighbours_A": {"Cu": [2.43, 2.52, 2.52, 2.52, 2.56, 2.65, 2.7, 2.75, 2.98]}, "next_atom_beyond_those_A": 3.14, "Voronoi_volume_A3": 15.0, "Bader_charge_e": -0.6}, "top_over_the_lowest_form_eV": {"r²SCAN": 0.93}}, {"hop": 6, "between_forms": ["G", "G"], "atoms_that_move_A": [["Cu", 2.48]], "Cu_at_the_top": {"height_A": 0.55, "neighbours_A": {"Cu": [2.3, 2.34, 2.4, 2.51, 2.51, 2.58, 2.58, 2.68]}, "next_atom_beyond_those_A": 3.26, "Voronoi_volume_A3": 14.3, "Bader_charge_e": 0.07}, "top_over_its_two_ends_eV": {"r²SCAN": [0.42, 0.42]}, "top_over_the_lowest_form_eV": {"r²SCAN": 0.95}}, {"hop": 7, "between_forms": ["G", "H"], "atoms_that_move_A": [["Cu", 2.41]], "Cu_at_the_top": {"height_A": 0.36, "neighbours_A": {"Cu": [2.36, 2.36, 2.37, 2.37, 2.64, 2.66, 2.69, 2.75, 2.76]}, "next_atom_beyond_those_A": 3.19, "Voronoi_volume_A3": 14.0, "Bader_charge_e": 0.05}, "top_over_its_two_ends_eV": {"r²SCAN": [0.48, 0.43]}, "top_over_the_lowest_form_eV": {"r²SCAN": 1.01}}], "lowest_route_along_[1-10]": {"hops_in_a_repeat": 5, "repeat_A": {"[1-10]": 2.53, "[11-1]": 0.0}, "highest_hop": 3, "migration_barrier_eV": {"r²SCAN": 0.64, "PBEsol": 0.67, "RPBE": 0.53}}, "lowest_route_along_[11-1]": {"hops_in_a_repeat": 32, "repeat_A": {"[1-10]": 0.0, "[11-1]": 6.19}, "highest_hop": 7, "migration_barrier_eV": {"r²SCAN": 1.01, "PBEsol": 1.06, "RPBE": 0.8}}}, {"defect": "Pt as an interstitial, or on a site beside an interstitial Cu atom", "searched": {"PET-MAD": {"starts": 194, "forms": 76, "paths": 1125}, "r²SCAN": {"forms": 20, "paths": 5, "further_tops_looked_at": 22}}, "forms": [{"form": "A", "Pt": {"height_A": 0.47, "neighbours_A": {"Cu": [2.56, 2.59, 2.59, 2.61, 2.63, 2.64, 2.65, 2.65, 2.66, 2.67, 2.68, 2.71, 3.0]}, "next_atom_beyond_those_A": 3.61, "Voronoi_volume_A3": 13.1, "from_the_nearest_Cu_site_A": 0.71, "Bader_charge_e": -0.69}, "Cu_atom_farthest_off_a_site": {"height_A": 1.1, "neighbours_A": {"Cu": [2.21, 2.22, 2.3, 2.37, 2.4, 2.48, 2.48, 2.49, 2.78], "Pt": [2.68]}, "next_atom_beyond_those_A": 3.37, "Voronoi_volume_A3": 10.8, "from_the_nearest_Cu_site_A": 1.62}, "Pt_to_that_A": 2.68, "host_atoms_well_off_their_sites": 5, "over_the_lowest_form_eV": {"r²SCAN": 0.0}}, {"form": "B", "Pt": {"height_A": 2.35, "neighbours_A": {"Cu": [2.56, 2.57, 2.57, 2.58, 2.59, 2.61, 2.64, 2.64, 2.65, 2.68, 2.72, 2.76]}, "next_atom_beyond_those_A": 3.48, "Voronoi_volume_A3": 13.2, "from_the_nearest_Cu_site_A": 1.33, "Bader_charge_e": -0.67}, "Cu_atom_farthest_off_a_site": {"height_A": 0.4, "neighbours_A": {"Cu": [2.21, 2.29, 2.41, 2.42, 2.42, 2.44, 2.48, 2.52, 2.61, 2.79]}, "next_atom_beyond_those_A": 3.07, "Voronoi_volume_A3": 11.2, "from_the_nearest_Cu_site_A": 1.38}, "Pt_to_that_A": 4.02, "host_atoms_well_off_their_sites": 7, "over_the_lowest_form_eV": {"r²SCAN": 0.01}}, {"form": "C", "Pt": {"height_A": 0.97, "neighbours_A": {"Cu": [2.52, 2.54, 2.55, 2.55, 2.55, 2.59, 2.59, 2.64, 2.8, 2.91, 2.93, 2.99, 3.0]}, "next_atom_beyond_those_A": 3.46, "Voronoi_volume_A3": 13.4, "from_the_nearest_Cu_site_A": 0.14, "Bader_charge_e": -0.66}, "Cu_atom_farthest_off_a_site": {"height_A": 0.12, "neighbours_A": {"Cu": [2.19, 2.22, 2.29, 2.35, 2.37, 2.45, 2.47, 2.48, 2.75, 2.81]}, "next_atom_beyond_those_A": 3.28, "Voronoi_volume_A3": 10.7, "from_the_nearest_Cu_site_A": 1.41}, "Pt_to_that_A": 4.17, "host_atoms_well_off_their_sites": 2, "over_the_lowest_form_eV": {"r²SCAN": 0.05}}, {"form": "D", "Pt": {"height_A": 1.28, "neighbours_A": {"Cu": [2.53, 2.55, 2.56, 2.57, 2.58, 2.58, 2.61, 2.61, 2.62, 2.63, 2.66]}, "next_atom_beyond_those_A": 3.21, "Voronoi_volume_A3": 12.9, "from_the_nearest_Cu_site_A": 0.66, "Bader_charge_e": -0.69}, "Cu_atom_farthest_off_a_site": {"height_A": 1.1, "neighbours_A": {"Cu": [2.21, 2.22, 2.32, 2.33, 2.36, 2.45, 2.47, 2.54, 2.62, 2.72]}, "next_atom_beyond_those_A": 3.36, "Voronoi_volume_A3": 10.7, "from_the_nearest_Cu_site_A": 1.6}, "Pt_to_that_A": 4.71, "host_atoms_well_off_their_sites": 3, "over_the_lowest_form_eV": {"r²SCAN": 0.13}}, {"form": "E", "Pt": {"height_A": 0.36, "neighbours_A": {"Cu": [2.52, 2.53, 2.54, 2.56, 2.56, 2.58, 2.59, 2.6, 2.62, 2.62, 2.63]}, "next_atom_beyond_those_A": 3.45, "Voronoi_volume_A3": 12.7, "from_the_nearest_Cu_site_A": 1.27, "Bader_charge_e": -0.69}, "Cu_atom_farthest_off_a_site": {"height_A": 0.39, "neighbours_A": {"Cu": [2.45, 2.46, 2.47, 2.5, 2.53, 2.54, 2.55, 2.56, 2.59, 2.64], "Pt": [2.56]}, "next_atom_beyond_those_A": 3.45, "Voronoi_volume_A3": 12.0, "from_the_nearest_Cu_site_A": 1.3}, "Pt_to_that_A": 2.56, "host_atoms_well_off_their_sites": 5, "over_the_lowest_form_eV": {"r²SCAN": 0.2}}, {"form": "F", "Pt": {"height_A": 0.8, "neighbours_A": {"Cu": [2.48, 2.51, 2.52, 2.53, 2.54, 2.54, 2.55, 2.55, 2.56, 2.56, 2.58]}, "next_atom_beyond_those_A": 3.32, "Voronoi_volume_A3": 12.1, "from_the_nearest_Cu_site_A": 0.2, "Bader_charge_e": -0.75}, "Cu_atom_farthest_off_a_site": {"height_A": 0.11, "neighbours_A": {"Cu": [2.21, 2.22, 2.32, 2.35, 2.36, 2.44, 2.47, 2.49, 2.71, 2.83]}, "next_atom_beyond_those_A": 3.32, "Voronoi_volume_A3": 10.8, "from_the_nearest_Cu_site_A": 1.36}, "Pt_to_that_A": 3.32, "host_atoms_well_off_their_sites": 2, "over_the_lowest_form_eV": {"r²SCAN": 0.29}}, {"form": "G", "Pt": {"height_A": 1.09, "neighbours_A": {"Cu": [2.41, 2.45, 2.45, 2.47, 2.47, 2.54, 2.54, 2.7, 2.7, 2.71, 2.88]}, "next_atom_beyond_those_A": 3.46, "Voronoi_volume_A3": 12.4, "from_the_nearest_Cu_site_A": 0.42, "Bader_charge_e": -0.74}, "Cu_atom_farthest_off_a_site": {"height_A": 0.75, "neighbours_A": {"Cu": [2.26, 2.27, 2.35, 2.35, 2.36, 2.36, 2.51], "Pt": [2.41]}, "next_atom_beyond_those_A": 3.03, "Voronoi_volume_A3": 11.1, "from_the_nearest_Cu_site_A": 1.56}, "Pt_to_that_A": 2.41, "host_atoms_well_off_their_sites": 5, "over_the_lowest_form_eV": {"r²SCAN": 0.75}}], "main_hops": [{"hop": 1, "between_forms": ["G", "D"], "atoms_that_move_A": [["Cu", 2.06], ["Cu", 1.75], ["Pt", 1.69], ["Cu", 1.44], ["Cu", 1.01]], "Pt_at_the_top": {"height_A": 1.23, "neighbours_A": {"Cu": [2.43, 2.46, 2.5, 2.5, 2.55, 2.56, 2.56, 2.57, 2.73, 2.82, 2.89]}, "next_atom_beyond_those_A": 3.26, "Voronoi_volume_A3": 13.0, "Bader_charge_e": -0.69}, "top_over_its_two_ends_eV": {"r²SCAN": [0.18, 0.81]}, "top_over_the_lowest_form_eV": {"r²SCAN": 0.94}}, {"hop": 2, "between_forms": ["one that isn't listed", "one that isn't listed"], "atoms_that_move_A": [["Cu", 1.82], ["Cu", 1.77], ["Cu", 1.38], ["Cu", 1.36], ["Pt", 1.33], ["Cu", 1.32], ["Cu", 1.23], ["Cu", 0.99], ["Cu", 0.92], ["Cu", 0.81]], "Pt_at_the_top": {"height_A": 0.15, "neighbours_A": {"Cu": [2.41, 2.41, 2.44, 2.44, 2.57, 2.58, 2.65, 2.68, 2.68, 2.69]}, "next_atom_beyond_those_A": 3.05, "Voronoi_volume_A3": 12.7, "Bader_charge_e": -0.7}, "top_over_the_lowest_form_eV": {"r²SCAN": 0.97}}, {"hop": 3, "between_forms": ["F", "E"], "atoms_that_move_A": [["Cu", 1.83], ["Pt", 1.78], ["Cu", 1.43], ["Cu", 1.38], ["Cu", 1.31], ["Cu", 1.29], ["Cu", 1.22], ["Cu", 0.87], ["Cu", 0.84]], "Pt_at_the_top": {"height_A": 0.61, "neighbours_A": {"Cu": [2.43, 2.47, 2.48, 2.53, 2.53, 2.54, 2.62, 2.66, 2.68, 2.7]}, "next_atom_beyond_those_A": 3.32, "Voronoi_volume_A3": 13.0, "Bader_charge_e": -0.67}, "top_over_its_two_ends_eV": {"r²SCAN": [0.7, 0.79]}, "top_over_the_lowest_form_eV": {"r²SCAN": 0.99}}], "lowest_route_along_[1-10]": {"highest_hop": 1, "migration_barrier_eV": {"r²SCAN": 0.94, "PBEsol": 1.01, "RPBE": 0.78}}, "lowest_route_along_[11-1]": {"highest_hop": 3, "migration_barrier_eV": {"r²SCAN": 0.99, "PBEsol": 1.05, "RPBE": 0.83}}}], "result": {"in the perfect crystal": {"carried_in_r²SCAN_by": "Pt in place of Cu, with one Cu vacancy", "activation_energy_eV": {"r²SCAN": 2.31, "PBEsol": 2.43, "RPBE": 2.05}}, "along [1-10]": {"carried_in_r²SCAN_by": "Pt in place of Cu, with one Cu vacancy", "activation_energy_eV": {"r²SCAN": 1.38, "PBEsol": 1.49, "RPBE": 1.2}}, "along [11-1]": {"carried_in_r²SCAN_by": "Pt in place of Cu, with one Cu vacancy", "activation_energy_eV": {"r²SCAN": 1.75, "PBEsol": 1.88, "RPBE": 1.47}}, "segregation_energy_eV_negative_if_bound": {"r²SCAN": -0.13, "PBEsol": -0.13, "RPBE": -0.08}, "easiest_top_over_the_lowest_state_in_the_perfect_crystal_eV": {"r²SCAN": 1.24, "PBEsol": 1.36, "RPBE": 1.12}, "easiest_direction_less_the_perfect_crystal_eV": {"r²SCAN": -0.93, "PBEsol": -0.93, "RPBE": -0.85}, "agreement": "The methods agree on the sign. In r²SCAN, PBEsol and RPBE the activation energy is lower along the boundary. They span 0.08 eV, or 9% of the largest.", "with_the_segregation_energy_counted": {"about": "That difference plus the segregation energy is the change in the activation energy of the flux of Pt, while it's dilute and in equilibrium with the perfect crystal. A strongly bound one soon fills its sites, and then gains less.", "easiest_direction_less_the_perfect_crystal_eV": {"r²SCAN": -1.07, "PBEsol": -1.07, "RPBE": -0.93}, "agreement": "The methods agree on the sign. In r²SCAN, PBEsol and RPBE that flux has a lower activation energy along the boundary. They span 0.14 eV, or 13% of the largest."}, "log10_rates": {"about": "The common logarithm of (kT/h) exp(−E/kT), per second, with that activation energy as E. The prefactor is assumed, and entropies and correlation are left out, so it may be off by a few powers of ten.", "at_100_C": {"easiest direction": {"r²SCAN": -5.7, "PBEsol": -7.2, "RPBE": -3.3, "spread": 3.9}, "perfect crystal": {"r²SCAN": -18.3, "PBEsol": -19.9, "RPBE": -14.8, "spread": 5.1}}, "at_400_C": {"easiest direction": {"r²SCAN": 2.8, "PBEsol": 2.0, "RPBE": 4.2, "spread": 2.2}, "perfect crystal": {"r²SCAN": -4.1, "PBEsol": -5.0, "RPBE": -2.2, "spread": 2.8}}}}, "structures": {"of": "Pt in place of Cu, with one Cu vacancy, at the boundary, relaxed in r²SCAN", "cell_A": [[5.0567, 6.1932, 0.0], [-5.0567, 6.1932, 0.0], [0.0, 0.0, 42.5377]], "boundary_at_z_A": 21.27, "symbols": "Cu Cu Cu Cu Cu Cu Cu Cu Cu Cu Cu Cu Cu Cu Cu Cu Cu Cu Cu Cu Cu Cu Cu Cu Cu Cu Cu Cu Cu Cu Cu Cu Cu Cu Cu Cu Cu Cu Cu Cu Cu Cu Cu Cu Cu Cu Cu Cu Cu Cu Cu Cu Cu Cu Cu Cu Cu Cu Cu Cu Cu Cu Cu Cu Cu Cu Cu Cu Cu Cu Cu Cu Cu Cu Cu Cu Cu Cu Cu Cu Cu Cu Cu Cu Cu Cu Cu Cu Cu Cu Cu Cu Cu Cu Cu Cu Cu Cu Cu Cu Cu Cu Cu Cu Cu Cu Cu Cu Cu Cu Cu Cu Cu Cu Cu Cu Cu Cu Cu Cu Cu Cu Cu Cu Cu Cu Cu Cu Cu Cu Cu Cu Cu Cu Cu Cu Cu Cu Cu Cu Cu Cu Cu Cu Cu Cu Cu Cu Cu Cu Cu Cu Cu Cu Cu Cu Cu Cu Cu Cu Cu Cu Cu Cu Cu Cu Cu Cu Cu Cu Cu Cu Cu Cu Cu Cu Cu Cu Cu Cu Cu Cu Cu Cu Cu Cu Cu Cu Cu Cu Cu Cu Cu Cu Cu Cu Cu Cu Cu Cu Cu Cu Cu Cu Cu Cu Cu Cu Cu Cu Cu Cu Cu Cu Cu Cu Cu Cu Cu Cu Cu Cu Cu Cu Cu Cu Cu Cu Cu Cu Pt", "lowest_form_A": [[-1.26, 10.34, 0.87], [-2.53, 6.25, 0.92], [-2.53, 9.82, 40.98], [-1.26, 11.95, 41.42], [-1.26, 8.12, 42.4], [1.26, 4.15, 0.87], [0.0, 0.06, 0.92], [0.0, 3.63, 40.98], [1.26, 5.76, 41.42], [1.26, 1.93, 42.4], [1.26, 10.34, 0.87], [0.0, 6.25, 0.92], [0.0, 9.82, 40.98], [1.26, 11.95, 41.42], [1.26, 8.12, 42.4], [3.79, 10.34, 0.87], [2.53, 6.25, 0.92], [2.53, 9.82, 40.98], [3.79, 11.95, 41.42], [3.79, 8.12, 42.4], [-2.53, 8.52, 2.03], [-1.26, 6.57, 2.96], [-2.52, 10.68, 3.25], [-1.26, 8.71, 4.22], [-2.52, 6.65, 5.04], [-1.26, 10.78, 5.57], [-2.52, 8.74, 6.41], [-1.26, 6.67, 7.17], [-2.52, 10.8, 7.82], [-1.26, 8.75, 8.6], [-2.52, 6.68, 9.34], [-1.26, 10.81, 10.04], [-2.52, 8.75, 10.79], [-1.26, 6.68, 11.52], [-2.52, 10.81, 12.23], [-1.26, 8.75, 12.99], [-2.52, 6.69, 13.71], [-1.26, 10.82, 14.42], [-2.52, 8.75, 15.2], [-1.26, 6.7, 15.89], [-2.52, 10.82, 16.6], [-1.26, 8.76, 17.42], [-2.52, 6.71, 18.06], [-1.26, 10.83, 18.76], [-2.52, 8.81, 19.73], [-1.27, 6.66, 20.19], [-1.23, 10.53, 21.16], [-1.26, 8.28, 22.11], [-2.52, 12.37, 22.21], [-2.53, 10.09, 23.28], [-1.29, 11.98, 24.23], [-1.27, 9.85, 25.47], [-2.53, 11.91, 26.3], [-1.28, 7.78, 26.83], [-2.54, 9.83, 27.67], [-1.26, 11.91, 28.4], [-2.54, 7.78, 29.08], [-1.27, 9.84, 29.84], [-2.53, 11.91, 30.58], [-1.27, 7.78, 31.28], [-2.53, 9.84, 32.04], [-1.27, 11.91, 32.76], [-2.53, 7.78, 33.48], [-1.27, 9.85, 34.23], [-2.53, 11.91, 34.95], [-1.27, 7.79, 35.67], [-2.53, 9.85, 36.44], [-1.27, 11.91, 37.14], [-2.53, 7.79, 37.84], [-1.26, 9.86, 38.67], [-2.53, 11.91, 39.3], [-1.26, 7.8, 40.01], [0.0, 2.33, 2.03], [1.27, 0.38, 2.96], [0.0, 4.48, 3.25], [1.27, 2.52, 4.22], [0.0, 0.46, 5.04], [1.27, 4.59, 5.57], [0.0, 2.55, 6.41], [1.27, 0.48, 7.17], [0.0, 4.61, 7.82], [1.27, 2.55, 8.6], [0.0, 0.48, 9.34], [1.27, 4.62, 10.04], [0.01, 2.56, 10.79], [1.27, 0.49, 11.52], [0.01, 4.62, 12.23], [1.27, 2.56, 12.99], [0.01, 0.5, 13.71], [1.27, 4.62, 14.42], [0.01, 2.56, 15.2], [1.27, 0.5, 15.89], [0.0, 4.63, 16.6], [1.27, 2.57, 17.42], [0.01, 0.52, 18.06], [1.27, 4.64, 18.75], [0.01, 2.61, 19.74], [1.27, 0.46, 20.2], [1.27, 4.34, 21.13], [1.26, 2.1, 22.08], [0.01, 6.18, 22.21], [0.01, 3.85, 23.29], [1.27, 5.8, 24.24], [-0.05, 1.64, 24.49], [1.24, 3.67, 25.49], [-0.0, 5.72, 26.31], [1.24, 1.59, 26.84], [-0.01, 3.64, 27.68], [1.26, 5.72, 28.42], [-0.01, 1.58, 29.08], [1.26, 3.64, 29.86], [-0.01, 5.72, 30.58], [1.26, 1.58, 31.29], [-0.01, 3.65, 32.04], [1.26, 5.72, 32.76], [-0.0, 1.59, 33.48], [1.26, 3.65, 34.23], [-0.0, 5.72, 34.95], [1.26, 1.59, 35.67], [-0.0, 3.66, 36.44], [1.26, 5.72, 37.13], [-0.0, 1.6, 37.84], [1.26, 3.66, 38.67], [-0.0, 5.72, 39.3], [1.26, 1.6, 40.01], [0.0, 8.52, 2.03], [1.27, 6.57, 2.96], [0.0, 10.68, 3.25], [1.27, 8.71, 4.22], [0.0, 6.65, 5.04], [1.27, 10.78, 5.57], [0.01, 8.74, 6.41], [1.27, 6.67, 7.17], [0.0, 10.8, 7.82], [1.27, 8.75, 8.6], [0.01, 6.68, 9.34], [1.27, 10.81, 10.04], [0.01, 8.75, 10.79], [1.27, 6.68, 11.52], [0.01, 10.81, 12.23], [1.27, 8.75, 12.99], [0.01, 6.69, 13.71], [1.27, 10.82, 14.42], [0.01, 8.75, 15.2], [1.27, 6.7, 15.9], [0.01, 10.82, 16.6], [1.27, 8.76, 17.43], [0.0, 6.71, 18.06], [1.27, 10.82, 18.76], [0.0, 8.8, 19.74], [1.27, 6.68, 20.17], [1.27, 10.53, 21.16], [1.26, 8.29, 22.13], [0.05, 12.38, 22.31], [0.03, 10.12, 23.31], [0.01, 7.9, 24.48], [1.25, 9.89, 25.45], [0.02, 11.92, 26.21], [1.25, 7.79, 26.81], [-0.01, 9.84, 27.64], [1.26, 11.91, 28.39], [-0.01, 7.78, 29.05], [1.25, 9.84, 29.83], [-0.0, 11.91, 30.58], [1.26, 7.78, 31.27], [-0.0, 9.84, 32.03], [1.26, 11.91, 32.77], [-0.0, 7.78, 33.48], [1.26, 9.85, 34.23], [-0.0, 11.91, 34.95], [1.26, 7.79, 35.67], [-0.0, 9.85, 36.44], [1.26, 11.91, 37.14], [-0.0, 7.79, 37.84], [1.26, 9.86, 38.67], [-0.0, 11.91, 39.3], [1.26, 7.8, 40.01], [2.53, 8.52, 2.03], [3.8, 6.57, 2.96], [2.53, 10.68, 3.25], [3.8, 8.71, 4.22], [2.53, 6.65, 5.04], [3.8, 10.78, 5.57], [2.53, 8.74, 6.41], [3.8, 6.67, 7.17], [2.53, 10.8, 7.82], [3.8, 8.75, 8.6], [2.53, 6.68, 9.34], [3.8, 10.81, 10.04], [2.54, 8.75, 10.79], [3.8, 6.68, 11.52], [2.53, 10.81, 12.23], [3.8, 8.75, 12.99], [2.53, 6.69, 13.71], [3.8, 10.82, 14.42], [2.54, 8.76, 15.2], [3.8, 6.7, 15.9], [2.53, 10.82, 16.6], [3.8, 8.76, 17.43], [2.54, 6.71, 18.07], [3.8, 10.82, 18.77], [2.54, 8.8, 19.74], [3.82, 6.67, 20.19], [3.78, 10.52, 21.16], [3.8, 8.27, 22.13], [2.5, 12.36, 22.3], [2.51, 10.1, 23.32], [3.85, 11.93, 24.23], [2.51, 7.9, 24.49], [3.78, 9.84, 25.48], [2.49, 11.92, 26.21], [3.79, 7.78, 26.82], [2.52, 9.84, 27.64], [3.77, 11.91, 28.4], [2.52, 7.78, 29.06], [3.78, 9.84, 29.84], [2.52, 11.91, 30.58], [3.79, 7.78, 31.28], [2.52, 9.84, 32.03], [3.79, 11.91, 32.76], [2.52, 7.78, 33.48], [3.79, 9.85, 34.23], [2.52, 11.91, 34.95], [3.79, 7.79, 35.67], [2.52, 9.85, 36.44], [3.79, 11.91, 37.14], [2.53, 7.79, 37.84], [3.79, 9.86, 38.67], [2.53, 11.91, 39.3], [3.79, 7.8, 40.01], [-2.6, 7.79, 24.46]], "top_of_the_easiest_route_A": [[-1.26, 10.34, 0.87], [-2.53, 6.25, 0.92], [-2.53, 9.82, 40.98], [-1.26, 11.95, 41.42], [-1.26, 8.12, 42.4], [1.26, 4.15, 0.87], [0.0, 0.06, 0.92], [0.0, 3.63, 40.98], [1.26, 5.76, 41.42], [1.26, 1.93, 42.4], [1.26, 10.34, 0.87], [0.0, 6.25, 0.92], [0.0, 9.82, 40.98], [1.26, 11.95, 41.42], [1.26, 8.12, 42.4], [3.79, 10.34, 0.87], [2.53, 6.25, 0.92], [2.53, 9.82, 40.98], [3.79, 11.95, 41.42], [3.79, 8.12, 42.4], [-2.53, 8.52, 2.03], [-1.26, 6.57, 2.96], [-2.52, 10.68, 3.25], [-1.26, 8.71, 4.22], [-2.52, 6.65, 5.03], [-1.26, 10.78, 5.57], [-2.52, 8.74, 6.41], [-1.26, 6.67, 7.16], [-2.53, 10.8, 7.81], [-1.26, 8.74, 8.59], [-2.53, 6.68, 9.33], [-1.26, 10.81, 10.03], [-2.53, 8.75, 10.78], [-1.26, 6.68, 11.51], [-2.53, 10.81, 12.23], [-1.26, 8.75, 12.97], [-2.53, 6.69, 13.69], [-1.27, 10.82, 14.42], [-2.53, 8.76, 15.17], [-1.26, 6.7, 15.86], [-2.53, 10.82, 16.61], [-1.25, 8.76, 17.36], [-2.53, 6.69, 18.0], [-1.21, 10.82, 18.77], [-2.54, 8.69, 19.49], [-1.26, 6.71, 20.15], [-1.29, 8.54, 21.93], [-2.54, 12.64, 22.39], [-2.55, 10.21, 23.39], [-1.26, 12.13, 24.32], [-2.55, 8.01, 24.44], [-1.27, 9.92, 25.5], [-2.54, 11.94, 26.36], [-1.28, 7.82, 26.79], [-2.54, 9.84, 27.68], [-1.27, 11.91, 28.45], [-2.54, 7.78, 29.06], [-1.27, 9.84, 29.86], [-2.54, 11.91, 30.6], [-1.27, 7.78, 31.28], [-2.54, 9.84, 32.05], [-1.27, 11.91, 32.78], [-2.54, 7.78, 33.48], [-1.27, 9.84, 34.24], [-2.53, 11.91, 34.96], [-1.27, 7.78, 35.67], [-2.53, 9.85, 36.45], [-1.27, 11.91, 37.14], [-2.53, 7.79, 37.85], [-1.26, 9.85, 38.67], [-2.53, 11.91, 39.3], [-1.26, 7.8, 40.01], [0.0, 2.33, 2.03], [1.27, 0.38, 2.96], [0.0, 4.48, 3.25], [1.27, 2.52, 4.22], [0.0, 0.46, 5.03], [1.27, 4.59, 5.57], [0.0, 2.55, 6.4], [1.27, 0.48, 7.16], [0.0, 4.61, 7.81], [1.27, 2.55, 8.59], [0.0, 0.48, 9.33], [1.26, 4.62, 10.03], [-0.0, 2.56, 10.78], [1.26, 0.49, 11.51], [0.0, 4.62, 12.22], [1.26, 2.56, 12.97], [-0.01, 0.5, 13.69], [1.26, 4.63, 14.42], [-0.01, 2.57, 15.17], [1.25, 0.5, 15.86], [-0.0, 4.63, 16.6], [1.24, 2.57, 17.36], [-0.01, 0.53, 18.05], [1.22, 4.62, 18.79], [-0.04, 2.64, 19.7], [1.25, 0.52, 20.15], [1.26, 2.35, 21.93], [-0.03, 6.35, 22.26], [0.01, 4.05, 23.26], [1.23, 5.93, 24.32], [-0.0, 1.84, 24.4], [1.24, 3.73, 25.5], [-0.03, 5.75, 26.35], [1.25, 1.63, 26.79], [-0.02, 3.64, 27.67], [1.25, 5.72, 28.45], [-0.01, 1.59, 29.06], [1.25, 3.64, 29.86], [-0.01, 5.71, 30.6], [1.25, 1.58, 31.28], [-0.01, 3.65, 32.05], [1.26, 5.71, 32.78], [-0.01, 1.59, 33.48], [1.26, 3.65, 34.24], [-0.0, 5.72, 34.96], [1.26, 1.59, 35.67], [-0.0, 3.66, 36.45], [1.26, 5.72, 37.14], [-0.0, 1.6, 37.85], [1.26, 3.66, 38.67], [-0.0, 5.71, 39.3], [1.26, 1.6, 40.01], [0.0, 8.52, 2.03], [1.27, 6.57, 2.96], [0.0, 10.68, 3.25], [1.27, 8.71, 4.22], [0.0, 6.65, 5.03], [1.27, 10.78, 5.57], [0.0, 8.74, 6.4], [1.27, 6.67, 7.16], [0.0, 10.8, 7.81], [1.27, 8.74, 8.59], [0.0, 6.68, 9.33], [1.26, 10.81, 10.02], [0.0, 8.75, 10.78], [1.26, 6.68, 11.51], [-0.0, 10.82, 12.22], [1.27, 8.75, 12.97], [0.0, 6.69, 13.69], [1.26, 10.82, 14.4], [0.01, 8.76, 15.17], [1.27, 6.7, 15.89], [0.0, 10.83, 16.59], [1.27, 8.77, 17.42], [0.0, 6.72, 18.06], [1.28, 10.84, 18.74], [0.02, 8.83, 19.71], [1.26, 6.67, 20.22], [1.19, 10.66, 21.13], [1.22, 8.45, 22.07], [0.0, 12.55, 22.26], [-0.05, 10.24, 23.26], [1.25, 12.11, 24.27], [-0.03, 8.03, 24.4], [1.24, 9.93, 25.46], [-0.0, 11.94, 26.35], [1.25, 7.82, 26.77], [-0.01, 9.84, 27.67], [1.25, 11.91, 28.45], [-0.01, 7.78, 29.06], [1.25, 9.84, 29.86], [-0.01, 11.91, 30.6], [1.25, 7.78, 31.28], [-0.01, 9.84, 32.05], [1.26, 11.91, 32.78], [-0.01, 7.78, 33.48], [1.26, 9.84, 34.24], [-0.01, 11.91, 34.96], [1.26, 7.78, 35.67], [-0.0, 9.85, 36.45], [1.26, 11.91, 37.14], [-0.0, 7.79, 37.85], [1.26, 9.85, 38.67], [0.0, 11.91, 39.3], [1.26, 7.8, 40.01], [2.53, 8.52, 2.03], [3.8, 6.57, 2.96], [2.53, 10.68, 3.25], [3.8, 8.71, 4.22], [2.53, 6.65, 5.03], [3.8, 10.78, 5.57], [2.53, 8.74, 6.4], [3.8, 6.67, 7.16], [2.53, 10.8, 7.81], [3.79, 8.74, 8.59], [2.53, 6.68, 9.33], [3.79, 10.81, 10.02], [2.53, 8.75, 10.78], [3.79, 6.68, 11.51], [2.53, 10.81, 12.22], [3.79, 8.75, 12.97], [2.53, 6.69, 13.7], [3.79, 10.82, 14.4], [2.53, 8.75, 15.18], [3.78, 6.7, 15.89], [2.53, 10.82, 16.56], [3.78, 8.77, 17.42], [2.52, 6.7, 18.08], [3.78, 10.84, 18.74], [2.52, 8.86, 19.77], [3.79, 6.69, 20.22], [3.83, 10.66, 21.13], [3.81, 8.45, 22.07], [2.51, 12.56, 22.23], [2.51, 10.23, 23.25], [3.77, 12.11, 24.27], [2.51, 8.03, 24.44], [3.78, 9.93, 25.46], [2.51, 11.95, 26.33], [3.78, 7.82, 26.77], [2.51, 9.84, 27.65], [3.77, 11.91, 28.45], [2.52, 7.78, 29.05], [3.78, 9.84, 29.86], [2.52, 11.91, 30.6], [3.78, 7.78, 31.28], [2.52, 9.84, 32.05], [3.78, 11.91, 32.78], [2.52, 7.78, 33.48], [3.79, 9.84, 34.24], [2.52, 11.91, 34.96], [3.79, 7.78, 35.67], [2.52, 9.85, 36.45], [3.79, 11.91, 37.14], [2.53, 7.79, 37.85], [3.79, 9.85, 38.67], [2.53, 11.91, 39.3], [3.79, 7.8, 40.01], [-2.5, 10.68, 20.94]]}, "notes_on_the_results": {"doubts": ["For Pt in place of Cu, with one Cu vacancy, at the boundary: in this narrow cell it can travel through its periodic image, by a closed row of displaced atoms or by leaving a part of itself behind, which is no lone defect's route. Such forms, and the hops whose proposed paths do so, were set aside. ", "For Pt as an interstitial, or on a site beside an interstitial Cu atom, at the boundary: in its lowest form the two sides have sheared by 0.6 Å, which one defect couldn't do to a wide boundary, so its energy depends on the cell's coverage.", "For Pt as an interstitial, or on a site beside an interstitial Cu atom, at the boundary: its highest hop along [1-10] moves 5 atoms at once, by 8.0 Å in all, in a cell only 8.0 Å wide, so its barrier may depend on that width.", "For Pt as an interstitial, or on a site beside an interstitial Cu atom, at the boundary: its highest hop along [11-1] moves 9 atoms at once, by 11.9 Å in all, in a cell only 8.0 Å wide, so its barrier may depend on that width."]}, "run_times": ["search for forms and paths on the learned potential PET-MAD, 26 runs (107 to 233 atoms): 2 to 2,982 s each on 8 vCPUs (AMD EPYC, AMD EPYC 9755, Intel Xeon).", "search for forms and paths on the learned potential PET-MAD, 3 runs (231 to 233 atoms): 2,434 to 20,451 s each on 16 vCPUs (AMD EPYC 9755).", "force constants on the learned potential PET-MAD, from which DFT's optimiser starts, 50 runs (231 to 233 atoms): 111 to 718 s each on 8 vCPUs (AMD EPYC 9755).", "r²SCAN relaxations of forms, paths and saddles in the DFT code, 57 runs (231 to 233 atoms): 13 to 372 s each on one H100.", "r²SCAN single point, with a search for lower electronic states, in the DFT code, 30 runs (107 to 233 atoms): 39 to 192 s each on one H100.", "PBEsol stresses of the perfect crystal, for its lattice, in the DFT code (1 atoms): 4 s on 16 vCPUs (AMD EPYC).", "PBEsol single point, with a search for lower electronic states, in the DFT code, 13 runs (231 to 233 atoms): 42 to 60 s each on one H100.", "RPBE stresses of the perfect crystal, for its lattice, in the DFT code (1 atoms): 5 s on 16 vCPUs (AMD EPYC).", "RPBE single point, with a search for lower electronic states, in the DFT code, 13 runs (231 to 233 atoms): 43 to 55 s each on one H100.", "PBEsol single point, with a search for lower electronic states, in the DFT code (232 atoms): 45 s on one H200.", "RPBE single point, with a search for lower electronic states, in the DFT code (232 atoms): 41 s on one H200.", "r²SCAN relaxations of forms, paths and saddles in the DFT code, 5 runs (107 to 108 atoms): 141 to 454 s each on 8 vCPUs (AMD EPYC).", "r²SCAN single point, with a search for lower electronic states, in the DFT code, 5 runs (107 to 108 atoms): 41 to 53 s each on one H200.", "PBEsol single point, with a search for lower electronic states, in the DFT code, 5 runs (107 to 108 atoms): 311 to 444 s each on 8 vCPUs (AMD EPYC).", "RPBE single point, with a search for lower electronic states, in the DFT code, 5 runs (107 to 108 atoms): 333 to 467 s each on 8 vCPUs (AMD EPYC).", "r²SCAN single point, with a search for lower electronic states, in the DFT code (108 atoms): 474 s on 16 vCPUs (AMD EPYC)."]}